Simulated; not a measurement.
{"formula": "Ag3NbSe2S2", "space_group": "Cmm2", "property": "point defect", "of": {"defect": "S vacancy"}, "method": {"name": "DD-RSH-CAM supercell at one k-point, with the atoms held where r²SCAN+rVV10 left them after a search in PBEsol, and corrected for its size", "program": "VASP 6.6.1, with our DFT code for the band gap and the permittivities, and pydefect 0.10.1 for the correction", "known_error": "Seven anion vacancies' levels were 0.2 eV from measured ones on average."}, "notes": ["Charges from +2 to −2 were calculated, in a supercell of 48 atoms whose images lie 10.7 Å apart. There, at one mean-value k-point, away from Γ, VASP relaxed eleven defect structures with PBEsol, and then, with r²SCAN+rVV10, the best at each charge that the defect held. A relaxation stops, often at its first step in the second functional, once it is predicted to gain under 4 meV more in the first or 8 meV in the second, and that gain is counted. One that runs out of steps may have up to 50 meV left. The size correction (after Kumagai and Oba) uses a static permittivity of 5.5 to 5.7 by axis.", "VASP then ran DD-RSH-CAM on four of the defect's structures and on the perfect cell, with the atoms held. Those are the states that were stable in r²SCAN or might become so, and the hybrid hasn't tested any other charge. The valence-band top is the perfect cell's highest level, moved by r²SCAN's step from its k-point to the true top, and the gap of 3.0 eV is DD-RSH-CAM's by our DFT code. DD-RSH-CAM's share of exact exchange falls from 100% at short range to 19% at long range, which is the inverse of the crystal's electronic permittivity, and is half way between at 0.4 Å. Where a band edge is made of d levels whose shell isn't full, DD-RSH-CAM's gap can be far too wide: by 1 to 3 eV in the monoxides from MnO to NiO (Liu et al., 2020, J. Phys.: Condens. Matter 32, 015502). In our tests it is 0.7 eV too wide in TiO₂, whose shell is empty, and in LiCoO₂, whose cobalt has no moment, it is 6.5 eV where HSE06 gives 4.2.", "Only the nearest neighbours are listed, so longer bonds may be left out.", "The remaining notes are on the crystal's structure and ground state.", "r²SCAN+rVV10 puts Cu's and Ag's filled d levels too high, so such a compound's gap is typically 0.6 to 1.1 eV too narrow, and can close."], "caution": "Some of these results are doubtful; see the notes after them.", "structure": {"cell": {"a": 8.347, "b": 8.773, "c": 6.051}, "sites": [["Ag", "2a", 0, 0, 0], ["Ag", "4c", 0.25, 0.25, 0.4981], ["Nb", "2a", 0, 0, 0.4995], ["Se", "4d", 0.2452, 0, 0.7348], ["S", "4e", 0, 0.2163, 0.2748]], "relaxed_in": "r²SCAN+rVV10", "starting_structure": "a calculated one from the Open Quantum Materials Database"}, "values": {"host_band_gap_eV": 2.98, "stable_charges": [0, -1], "transition_levels": [{"charges": "0/-1", "above_valence_band_eV": 2.6, "below_conduction_band_eV": 0.38}]}, "ground_state": {"method": "r²SCAN+rVV10", "program": "our DFT code", "energy_above_hull_meV_per_atom": 60, "magnetic_order": "none"}, "notes_on_the_results": {"notes": ["As the Fermi level rises through the gap, the defect's charge goes from 0 to −1. (0/−1) lies 2.60 eV above the valence-band top and 0.38 eV below the conduction-band bottom. No positive state was found to be stable in the gap (though the crossing (+1/0) lies only 0.01 eV inside the valence band).", "Counting from the valence-band top, the study from r²SCAN+rVV10's energies, in HSE06's gap of 2.3 eV, has (0/−1) at 2.04 eV. That puts (0/−1) 0.24 eV below HSE06's conduction-band bottom.", "At a charge of 0, one Ag atom nearby moves 1.0 Å towards the site, and then has 2 Se at 2.76 Å, 1 S at 2.81 Å, 2 Nb at 2.86 to 3.36 Å and 2 Ag at 2.87 Å, while 2 other Ag atoms move 0.9 Å towards the site. At a charge of −1, with one unpaired electron and 76% of the atoms' spin on one Nb, its nearest Nb (at first 2.33 Å away) moves about 0.1 Å outwards, and its 3 nearest Ag (at first 2.51 Å away) move about 0.8 Å inwards.", "At a charge of −1, DD-RSH-CAM leaves a force of 0.8 eV/Å, net of any in the perfect cell, on an atom, so that state might gain up to some tenths of an eV by relaxing."]}, "run_times": {"this_property": ["Our DFT code, r²SCAN DFPT permittivity and Born charges with their ground state (8 atoms, 105 k-points, further k-points of its own for the field's response): 22 s on 16 vCPUs (AMD EPYC).", "Our DFT code, RPA@r²SCAN dielectric matrix at one q-point with its ground state (8 atoms, 2 k-points, 924 empty bands, 150 eV screening cutoff): 9 s on 16 vCPUs (AMD EPYC).", "Our DFT code, DD-RSH-CAM single point (8 atoms, 54 k-points): 78 s on 16 vCPUs (Intel Xeon).", "Our DFT code, DD-RSH-CAM's screened stand-in single point with band energies (8 atoms, 54 k-points, bands at 4 k-points): 62 s on 16 vCPUs (AMD EPYC).", "Our DFT code, r²SCAN single point, 2 runs (8 atoms): 8 s (48 k-points) and 15 s (180 k-points) on 4 vCPUs (AMD EPYC).", "Our DFT code, r²SCAN single point with band energies, 3 runs (8 atoms, 48 k-points): from 15 s (bands at 7 k-points) to 20 s (bands at 70 k-points) on 4 vCPUs (AMD EPYC), summing to 52 s.", "Our DFT code, HSE06 single point with band energies (8 atoms, 54 k-points, bands at 4 k-points): 70 s on 16 vCPUs (AMD EPYC).", "Our DFT code, r²SCAN single point with band energies (8 atoms, 108 k-points, bands at 4 k-points): 11 s on 4 vCPUs (AMD EPYC).", "Our DFT code, r²SCAN DFPT Γ-point phonons, permittivity and Born charges with their ground state (8 atoms, 105 k-points, further k-points of its own for the field's response): 35 s on 16 vCPUs (AMD EPYC).", "pydefect, finite-size charge corrections, 16 runs: 2 to 3 s each on 4 vCPUs (AMD EPYC), summing to 33 s.", "Its runs, timed or not, include those on the perfect crystal, and the semilocal search for the defect's structures."]}}